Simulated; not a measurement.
{"formula": "Sr2CuInO3S", "space_group": "P4/nmm", "property": "phonon spectrum", "method": {"name": "harmonic phonons by finite displacements in r²SCAN", "program": "Our DFT code for the forces and phonopy 4.13 for the interpolation, with our own scripts for the force constants and sums", "known_error": "In our tests of r²SCAN, 11 of 136 crystals with a measured structure had an imaginary mode, and in 7 crystals whose lowest mode was at 20i to 73i cm⁻¹, VASP's lay within 9 cm⁻¹ of it."}, "notes": ["The force constants are from frozen waves at 8 distinct wavevectors, on a superlattice that is at least 11 Å across.", "The LO–TO splitting is from Born charges and ε∞ found by perturbation theory in our DFT code with r²SCAN.", "The optical frequencies at Γ are without the shift of the longitudinal modes.", "The zone's boundary is listed only where a wave doubles the cell.", "The dispersion's lines are in the reciprocal axes of the conventional cell, and run from Γ up to the wave that doubles the primitive cell. A point with * is interpolated, which is least sure for the lowest branches, and can make a real mode imaginary. At ζ = 0 the longitudinal modes have their shift for that direction.", "A negative frequency is an imaginary one.", "The remaining notes are on the crystal's structure and ground state.", "r²SCAN puts Cu's and Ag's filled d levels too high, so such a compound's gap is typically 0.8 to 1.5 eV too narrow, and can close."], "caution": "Some of these results are doubtful; see the notes after them.", "values": {"has_imaginary_modes": true, "most_imaginary_frequency_cm-1": -91, "most_imaginary_at": "M", "highest_frequency_cm-1": 733, "optical_frequencies_at_gamma_cm-1": [-33, -33, 30, 30, 43, 43, 55, 55, 60, 60, 78, 93, 102, 104, 104, 132, 135, 135, 145, 145, 150, 157, 157, 167, 186, 186, 187, 187, 191, 199, 219, 219, 263, 263, 263, 263, 265, 317, 396, 596, 610, 656, 656, 656, 656], "highest_longitudinal_frequency_at_gamma_cm-1": 686, "frequencies_at_zone_boundary_cm-1": {"M": [-91, -91, -14, -14, 65, 65, 72, 72, 73, 73, 81, 81, 84, 84, 107, 107, 118, 118, 140, 140, 141, 141, 161, 161, 170, 170, 210, 210, 226, 226, 257, 257, 258, 258, 285, 285, 285, 285, 292, 292, 407, 407, 481, 481, 553, 553, 733, 733], "A": [-91, -91, -14, -14, 65, 65, 72, 72, 76, 76, 79, 79, 84, 84, 107, 107, 117, 117, 140, 140, 141, 141, 160, 160, 170, 170, 212, 212, 226, 226, 252, 252, 262, 262, 285, 285, 285, 285, 292, 292, 407, 407, 481, 481, 553, 553, 733, 733], "Z": [-32, -32, 26, 26, 29, 29, 37, 37, 43, 45, 45, 57, 66, 66, 93, 104, 104, 112, 135, 135, 146, 146, 150, 156, 156, 156, 182, 185, 186, 187, 187, 193, 211, 219, 219, 263, 263, 263, 263, 265, 395, 396, 596, 656, 656, 656, 656, 662], "R": [29, 29, 47, 47, 64, 64, 67, 67, 82, 82, 94, 94, 104, 104, 111, 111, 118, 118, 138, 138, 169, 169, 170, 170, 183, 183, 186, 186, 191, 191, 250, 250, 261, 261, 263, 263, 283, 283, 306, 306, 357, 357, 557, 557, 656, 656, 683, 683], "X": [31, 31, 47, 47, 64, 64, 66, 66, 83, 83, 94, 94, 105, 105, 111, 111, 118, 118, 138, 138, 167, 167, 169, 169, 177, 177, 186, 186, 202, 202, 247, 247, 256, 256, 268, 268, 283, 283, 306, 306, 357, 357, 557, 557, 656, 656, 683, 683]}, "dispersion_cm-1": {"(ζ, 0, 0)": {"ζ = 0": [-33, 0, 0, 0, 30, 30, 43, 43, 51, 55, 60, 60, 78, 79, 93, 102, 104, 110, 132, 135, 135, 145, 150, 156, 157, 167, 181, 185, 186, 187, 187, 191, 199, 219, 219, 263, 263, 263, 265, 317, 342, 396, 596, 610, 655, 656, 656, 686], "ζ = 1/4*": [27, 33, 43, 48, 52, 52, 60, 62, 66, 72, 80, 80, 86, 90, 103, 104, 111, 130, 132, 133, 147, 151, 155, 161, 163, 172, 184, 189, 208, 211, 213, 217, 222, 237, 244, 263, 272, 273, 298, 328, 340, 357, 564, 577, 655, 656, 685, 685], "ζ = 1/2": [31, 31, 47, 47, 64, 64, 66, 66, 83, 83, 94, 94, 105, 105, 111, 111, 118, 118, 138, 138, 167, 167, 169, 169, 177, 177, 186, 186, 202, 202, 247, 247, 256, 256, 268, 268, 283, 283, 306, 306, 357, 357, 557, 557, 656, 656, 683, 683]}, "(ζ, ζ, 0)": {"ζ = 0": [-33, 0, 0, 0, 30, 30, 43, 43, 51, 55, 60, 60, 78, 79, 93, 102, 104, 110, 132, 135, 135, 145, 150, 156, 157, 167, 181, 185, 186, 187, 187, 191, 199, 219, 219, 263, 263, 263, 265, 317, 342, 396, 596, 610, 655, 656, 656, 686], "ζ = 1/4": [-73, 23, 39, 45, 51, 61, 65, 66, 66, 73, 83, 85, 86, 92, 94, 118, 124, 132, 135, 145, 154, 156, 162, 180, 183, 189, 192, 196, 212, 222, 231, 237, 238, 240, 245, 249, 256, 257, 295, 327, 369, 381, 561, 569, 590, 590, 719, 721], "ζ = 1/2": [-91, -91, -14, -14, 65, 65, 72, 72, 73, 73, 81, 81, 84, 84, 107, 107, 118, 118, 140, 140, 141, 141, 161, 161, 170, 170, 210, 210, 226, 226, 257, 257, 258, 258, 285, 285, 285, 285, 292, 292, 407, 407, 481, 481, 553, 553, 733, 733]}, "(0, 0, ζ)": {"ζ = 0": [-33, -33, 0, 0, 0, 30, 30, 43, 43, 55, 55, 60, 60, 85, 93, 102, 104, 104, 135, 135, 145, 145, 150, 154, 157, 157, 182, 185, 186, 187, 187, 199, 208, 219, 219, 263, 263, 263, 263, 265, 395, 396, 596, 655, 655, 656, 656, 662], "ζ = 1/4*": [-33, -33, 15, 15, 25, 30, 30, 42, 42, 48, 48, 64, 64, 73, 93, 104, 104, 108, 135, 135, 146, 146, 150, 155, 157, 157, 182, 185, 186, 187, 187, 195, 210, 219, 219, 263, 263, 263, 263, 265, 395, 396, 596, 656, 656, 656, 656, 662], "ζ = 1/2": [-32, -32, 26, 26, 29, 29, 37, 37, 43, 45, 45, 57, 66, 66, 93, 104, 104, 112, 135, 135, 146, 146, 150, 156, 156, 156, 182, 185, 186, 187, 187, 193, 211, 219, 219, 263, 263, 263, 263, 265, 395, 396, 596, 656, 656, 656, 656, 662]}}, "density_of_states": {"bin_width_cm-1": 40, "percent_of_modes": [4, 16, 13, 12, 12, 9, 11, 4, 2, 3, 0, 0, 0, 2, 3, 1, 2, 3, 1], "percent_imaginary": 2.0}, "mean_frequency_cm-1": null, "zero_point_energy_meV_per_atom": null, "vibrational_entropy_J_per_K_mol_atoms": null, "isochoric_heat_capacity_J_per_K_mol_atoms": null}, "structure": {"origin_choice": 2, "cell": {"a": 4.09, "c": 15.518}, "sites": [["Sr", "2c", 0.25, 0.25, 0.1767], ["Sr", "2c", 0.25, 0.25, 0.4132], ["Cu", "2a", 0.75, 0.25, 0], ["In", "2c", 0.25, 0.25, 0.6998], ["O", "2c", 0.25, 0.25, 0.5651], ["O", "4f", 0.75, 0.25, 0.276], ["S", "2c", 0.25, 0.25, 0.9158]], "relaxed_in": "r²SCAN", "starting_structure": "a calculated one from the Materials Cloud three-dimensional crystals database, as copied in the data set Massive Atomic Diversity"}, "ground_state": {"method": "r²SCAN", "program": "our DFT code", "energy_above_hull_meV_per_atom": 68, "magnetic_order": "none"}, "notes_on_the_results": {"notes": ["There are imaginary modes at 6 of the 8 wavevectors that were calculated. The lowest calculated mode is 91i cm⁻¹ at M. It has 67% of its kinetic energy on O and 31% on Sr, and moves the atoms mostly perpendicular to c. O moves furthest. So the crystal would distort at 0 K, unless zero-point motion prevents it. Heat can make such a structure stable, which harmonic phonons can't show.", "The sums over the modes don't count as values, since they need every mode to be real. With every imaginary mode, which is 2.0% of all, taken as a real one of the same size, the sums over the zone give a mean frequency of 219 cm⁻¹, a zero-point energy of 40.8 meV per atom, and at 298 K an entropy of 33.1 and a heat capacity of 22.0 J/(K·mol of atoms). The lowest gap in the spectrum runs from 407 to 481 cm⁻¹."]}, "run_times": {"this_property": ["Our DFT code, r²SCAN single point (16 atoms, 128 k-points): 27 s on 4 vCPUs (AMD EPYC).", "Our DFT code, r²SCAN single point, 30 runs: from 14 s (16 atoms, 128 k-points) to 55 s (32 atoms, 64 k-points) on 16 vCPUs (AMD EPYC), summing to 16 min.", "Our DFT code, r²SCAN single point, 32 runs: from 31 s (32 atoms, 64 k-points) to 84 s (64 atoms, 32 k-points) on 16 vCPUs (AMD EPYC), summing to 28 min.", "Our DFT code, r²SCAN DFPT permittivity and Born charges with their ground state (16 atoms, 98 k-points, further k-points of its own for the field's response): 50 s on 16 vCPUs (AMD EPYC).", "phonopy, phonon spectrum and thermal properties from given force constants (16 atoms): 3 s on 4 vCPUs (AMD EPYC).", "phonopy, phonon density of states from given force constants (16 atoms): 3 s on 4 vCPUs (AMD EPYC).", "phonopy, phonon dispersion from given force constants (16 atoms): 2 s on 4 vCPUs (AMD EPYC).", "Together these used 12 vCPU-hours."]}}